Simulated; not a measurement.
{"formula": "YSc2Au4Si4", "space_group": "Immm", "property": "relaxed structure and formation energy", "method": {"name": "r²SCAN", "program": "our DFT code", "known_error": "On alloys and other crystals with few anions or none in our tests, it missed measured formation enthalpies by 0.05 eV per atom and volumes by 1.5% on average. Its competing phases and elements may have used any of our builds. Put on one zero, their energies agreed within 0.13 meV per atom in nine of ten, but about one magnetic run in fifty ended in another state."}, "notes": ["A learned potential took the relaxation's first steps, and DFT finished it. No distortion of lower symmetry was looked for, except any that an order of spins or orbitals brings, so the crystal may be unstable against one.", "The values with spin–orbit coupling rest on a further run, with no atom moved. All the others leave it out. In our tests on six compounds, our DFT code and VASP differed by 0.01 eV per atom on average in the coupling's effect on the formation energy.", "The hull is built from a list of measured and predicted phases of these elements, in the same method. Most of those were relaxed by a learned potential and then loosely by DFT, which in a few left the potential's cell as it was.", "In our tests the cohesive energies of 22 transition metals missed by 0.4 eV per atom on average, and a compound carries its elements' errors in proportion.", "The states at the Fermi level are averaged over about 0.1 eV.", "A label such as Si1 counts that element's sites, in the structure's order.", "The formation energy is relative to hcp Y (ferromagnetic in r²SCAN, unlike the real metal; the moments lower that metal by about 40 meV per Y atom), hcp Sc (ferromagnetic in r²SCAN, unlike the real metal; the moments lower that metal by about 40 meV per Sc atom), fcc Au and diamond Si.", "Our list of phases has no other structure of this formula, so none was compared."], "values": {"formation_energy_eV_per_atom": -0.698, "energy_above_hull_meV_per_atom": 18, "cohesive_energy_eV_per_atom": 4.75, "band_gap_eV": 0.0, "states_at_fermi_level_per_eV_per_atom": 0.21, "unenhanced_sommerfeld_coefficient_mJ_per_K2_per_mol_of_atoms": 0.5, "density_g_per_cm3": 9.14, "volume_Å3_per_atom": 17.82, "magnetic_order": "none", "formation_energy_with_spin_orbit_eV_per_atom": -0.721, "band_gap_with_spin_orbit_eV": 0.0, "states_at_fermi_level_with_spin_orbit_per_eV_per_atom": 0.22, "dimensions_of_bonding": 3, "is_polar": false, "nearest_neighbours_Å": {"Si–Si": 2.38, "Au–Si": 2.45, "Sc–Si": 2.91, "Y–Si": 3.05}, "neighbours": {"Y": "6 Si (2 at 3.05 and 4 at 3.06 Å) and 8 Au at 3.38 Å", "Sc": "6 Si (4 at 2.91 and 2 at 2.99 Å), 6 Au (4 at 2.96 and 2 at 3.26 Å) and 1 Sc at 3.35 Å", "Au": "4 Si (1 at 2.45, 1 at 2.58 and 2 at 2.60 Å), 1 Au at 2.81 Å, 3 Sc (2 at 2.96 and 1 at 3.26 Å) and 2 Y at 3.38 Å [2 more Au at 3.17 Å]", "Si1": "1 Si at 2.38 Å, 2 Au at 2.45 Å, 4 Sc at 2.91 Å and 2 Y at 3.06 Å", "Si2": "6 Au (2 at 2.58 and 4 at 2.60 Å), 2 Sc at 2.99 Å and 1 Y at 3.05 Å"}, "shortest_distances_of_other_pairs_Å": {"Y–Sc": 3.84}, "lowest_mixture_of_other_formulas": [{"formula": "ScAuSi", "space_group": "P-6m2", "share_of_atoms": 0.364, "formation_energy_eV_per_atom": -0.805, "structure_is_from": "the Materials Project"}, {"formula": "Y3Au4Si4", "space_group": "Immm", "share_of_atoms": 0.333, "formation_energy_eV_per_atom": -0.793, "structure_is_from": "OQMD"}, {"formula": "ScAu2", "space_group": "I4/mmm", "share_of_atoms": 0.182, "formation_energy_eV_per_atom": -0.874, "structure_is_from": "the Materials Project"}, {"formula": "Si", "share_of_atoms": 0.121}], "energy_above_that_mixture_meV_per_atom": 18}, "structure": {"cell": {"a": 4.109, "b": 6.907, "c": 13.818}, "sites": [["Y", "2a", 0, 0, 0], ["Sc", "4j", 0.5, 0, 0.3787], ["Au", "8l", 0, 0.2964, 0.3341], ["Si", "4h", 0, 0.172, 0.5], ["Si", "4i", 0, 0, 0.221]], "relaxed_in": "r²SCAN", "before_relaxation": {"source": "a calculated one from the Open Quantum Materials Database", "space_group": "Immm", "cell": {"a": 4.129, "b": 6.947, "c": 13.902}, "sites": [["Y", "2a", 0, 0, 0], ["Sc", "4j", 0.5, 0, 0.3796], ["Au", "8l", 0, 0.2957, 0.334], ["Si", "4h", 0, 0.1719, 0.5], ["Si", "4i", 0, 0, 0.2203]]}}, "notes_on_the_results": {"notes": ["No lower state came from starting with parallel or opposed spins."]}, "run_times": {"relaxation_and_ground_state": ["The learned potential PET-MAD, first guess at the structure, which DFT may not use (11 atoms): 15 s on 4 vCPUs (AMD EPYC).", "Our DFT code, r²SCAN single point, 9 runs (11 atoms): from 11 s (192 k-points, light settings) to 26 s (160 k-points, spin-polarised, light settings) on 4 vCPUs (AMD EPYC), summing to 2.6 min.", "Our DFT code, r²SCAN single point, 4 runs (22 atoms, spin-polarised, light settings): from 11 s (80 k-points) to 26 s (120 k-points) on 16 vCPUs (AMD EPYC), summing to 72 s.", "Our DFT code, r²SCAN relaxation, 2 runs (11 atoms): 8 s (192 k-points, 5 steps) and 15 s (432 k-points, 4 steps) on 16 vCPUs (AMD EPYC).", "Our DFT code, r²SCAN single point with band energies (11 atoms, 240 k-points, bands at 171 k-points): 10 s on 16 vCPUs (AMD EPYC).", "Our DFT code, r²SCAN single point with density of states (11 atoms, 135 k-points, 1,080-point k-mesh for the density of states): 13 s on 16 vCPUs (AMD EPYC).", "Our DFT code, r²SCAN+SOC single point with density of states (11 atoms, 135 k-points, 1,080-point k-mesh for the density of states): 32 s on 16 vCPUs (AMD EPYC).", "Together these used 52 vCPU-minutes."]}}